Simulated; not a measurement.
{"formula": "ScZrAl2", "space_group": "Pmma", "property": "magnetic ordering temperature, exchange couplings and magnons", "method": {"name": "r²SCAN linear response, with a classical Monte Carlo", "program": "The DFT code and UppASD 6.0.2"}, "notes": ["The spins are turned slightly, with all the electrons free to relax, and the energy is mapped on E = −Σ J e·e over pairs of unit vectors, so a positive J favours parallel spins.", "The model leaves out anisotropy, which can hold a collinear order against a small gain.", "The Curie–Weiss temperature is much rougher than an ordering temperature, and can have the wrong sign where couplings compete.", "A coupling's neighbours are the number of such pairs that an atom of its first site has, on average."], "caution": "Some of these results are doubtful; see the notes after them.", "structure": {"cell": {"a": 6.328, "b": 3.015, "c": 8.111}, "sites": [["Sc", "2e", 0.25, 0, 0.0198], ["Zr", "2e", 0.25, 0, 0.4792], ["Al", "4j", 0.0351, 0.5, 0.7491]], "relaxed_in": "r²SCAN", "starting_structure": "a calculated one from the Alexandria database"}, "values": {"curie_temperature_K": null, "mean_field_temperature_K": 112, "curie_weiss_temperature_K": 111, "model_keeps_the_order": false, "magnon_bandwidth_meV": null, "mean_spins_with_what_they_induce_μB": {"Sc": 0.26}, "chief_couplings": [{"pair": "Sc–Sc", "distance_Å": 3.01, "neighbours": 2, "J_meV": 9.1}, {"pair": "Sc–Sc", "distance_Å": 3.18, "neighbours": 2, "J_meV": 3.6}, {"pair": "Sc–Sc", "distance_Å": 4.38, "neighbours": 4, "J_meV": -0.7}, {"pair": "Sc–Sc", "distance_Å": 6.03, "neighbours": 2, "J_meV": 2.0}, {"pair": "Sc–Sc", "distance_Å": 6.33, "neighbours": 2, "J_meV": 0.32}, {"pair": "Sc–Sc", "distance_Å": 6.82, "neighbours": 4, "J_meV": 0.24}, {"pair": "Sc–Sc", "distance_Å": 8.65, "neighbours": 4, "J_meV": 0.17}]}, "ground_state": {"method": "r²SCAN", "program": "dft", "energy_above_hull_meV_per_atom": 36, "magnetic_order": "ferromagnetic", "kind_of_order_is_decided_in_this_method": false}, "notes_on_the_results": {"notes": ["No d or f shell in it has a moment of over 0.25 μB, so the model takes the atoms with the largest moments for its spins. Such moments needn't act as rigid spins, so its temperatures may be far off.", "In this calculation it is a metal.", "All of one atom's couplings add up to: Sc +28.7 meV. The model fades them out between 12 and 24 Å, and each sum is of the faded ones, though the chief couplings are given whole.", "Cooled in UppASD, the model ends in a spiral with a period of about 49 Å, 0.08 meV per spin below this order. That gain is 0.5% of the cooled state's energy. In that state the Sc–Sc pairs at 8.11 Å that are parallel in this order have a mean cosine of +0.50, and the Sc–Sc pairs at 8.65 Å that are parallel in this order have a mean cosine of +0.50.", "In a classical Monte Carlo (UppASD) the cooled state orders at 60 K, against 112 K in mean field. Since that state isn't the collinear order that was calculated, only the mean-field figure, which is nearly the same for both, is given as a value. Moments this small change their size as they turn, which the model leaves out, so the temperatures may be wrong by a factor of two or more.", "The response is on a k-mesh of 576 points, with a smearing of 0.1 eV.", "A metal's distant couplings converge slowly. In our test on 142 metals of up to 16 atoms, by the force theorem, a k-mesh 1.5 times as fine, with the couplings faded out by 36 Å, changed the mean-field temperature by a median 1%. It changed those stiffnesses and magnon speeds that we would give as values by a median 3%, and one in ten by over 14%, and it reversed the order's stability against small turns in 9 of the metals.", "The remaining notes are on the crystal's structure and ground state.", "The magnetic order is undecided, since the lowest states are too close to rank with confidence. DFT often gives a metal weak moments that the real one lacks, so this one's may not be real."]}, "run_times": {"this_property": ["r²SCAN single point (8 atoms, 108 k-points, spin-polarised, light settings): 10 s on 4 vCPUs (Intel Xeon).", "r²SCAN single point with exchange couplings (8 atoms, 576 k-points, spin-polarised): 7.2 min on 8 vCPUs (Intel Xeon).", "UppASD, classical Heisenberg Monte Carlo temperature scan with the model's ground state (2 spins and 736 couplings per cell, supercells of some thousands of spins): 7.6 min on 2 vCPUs (AMD EPYC).", "Together these used 74 vCPU-minutes."]}}